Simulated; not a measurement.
{"formula": "C10H11N3O4", "space_group": "P-1", "property": "electric field gradients and quadrupole couplings", "method": {"name": "r²SCAN+rVV10", "program": "dft", "known_error": "In our tests on 74 crystals, 83 quadrupole couplings of various elements lay typically 10% from the measured ones, and within 25% four times in five, though small ones can be far off."}, "notes": ["The gradients are for atoms at rest. Vzz is the tensor's principal value of largest size. A coupling is the size of eQVzz/h, for the isotope's tabulated quadrupole moment Q (Stone, IAEA, INDC(NDS)-0833, 2021). A site's number counts its element's sites in the structure's order.", "Our tests had no ²H, and no ¹⁴N in a molecule. Where water or a CH₃, NH₃ or NH₄ group turns, a measured coupling is an average, and can be far smaller.", "The remaining notes are on the crystal's structure and ground state.", "In a crystal of molecules, the gap in r²SCAN+rVV10 was typically 35 to 45% narrower than by G₀W₀ in our tests."], "caution": "Some of these results are doubtful; see the notes after them.", "structure": {"cell": {"a": 4.796, "b": 8.549, "c": 12.202, "alpha": 86.45, "beta": 82.05, "gamma": 82.39}, "sites": [["C", "2i", 0.0542, 0.4734, 0.2525], ["C", "2i", 0.0557, 0.665, 0.5631], ["C", "2i", 0.066, 0.4313, 0.8415], ["C", "2i", 0.1221, 0.0064, 0.1451], ["C", "2i", 0.1317, 0.8936, 0.8343], ["C", "2i", 0.1668, 0.5465, 0.6481], ["C", "2i", 0.1981, 0.8957, 0.2269], ["C", "2i", 0.2054, 0.023, 0.6553], ["C", "2i", 0.2379, 0.7778, 0.9198], ["C", "2i", 0.2999, 0.9096, 0.7326], ["H", "2i", 0.1492, 0.358, 0.2219], ["H", "2i", 0.1708, 0.2748, 0.0149], ["H", "2i", 0.1442, 0.7518, 0.4153], ["H", "2i", 0.2314, 0.5276, 0.2748], ["H", "2i", 0.2469, 0.4354, 0.6084], ["H", "2i", 0.2583, 0.013, 0.0669], ["H", "2i", 0.342, 0.6063, 0.0835], ["H", "2i", 0.3266, 0.0402, 0.5745], ["H", "2i", 0.3546, 0.5891, 0.6717], ["H", "2i", 0.3926, 0.8146, 0.2139], ["H", "2i", 0.5, 0.8357, 0.7126], ["O", "2i", 0.1657, 0.2461, 0.4201], ["O", "2i", 0.2266, 0.6649, 0.4685], ["O", "2i", 0.3221, 0.4006, 0.8485], ["O", "2i", 0.4946, 0.7438, 0.926], ["N", "2i", 0.0377, 0.8811, 0.3247], ["N", "2i", 0.041, 0.7163, 0.9927], ["N", "2i", 0.1296, 0.6176, 0.0776]], "relaxed_in": "r²SCAN+rVV10", "starting_structure": "a measured one from the Crystallography Open Database"}, "values": {"sites": {"C1": {"Vzz_1e21_V_per_m2": 1.09, "asymmetry": 0.43}, "C2": {"Vzz_1e21_V_per_m2": 3.91, "asymmetry": 0.76}, "C3": {"Vzz_1e21_V_per_m2": 3.45, "asymmetry": 0.79}, "C4": {"Vzz_1e21_V_per_m2": 2.87, "asymmetry": 0.16}, "C5": {"Vzz_1e21_V_per_m2": 2.84, "asymmetry": 0.57}, "C6": {"Vzz_1e21_V_per_m2": 0.89, "asymmetry": 0.69}, "C7": {"Vzz_1e21_V_per_m2": 3.09, "asymmetry": 0.7}, "C8": {"Vzz_1e21_V_per_m2": 3.26, "asymmetry": 0.71}, "C9": {"Vzz_1e21_V_per_m2": 2.66, "asymmetry": 0.75}, "C10": {"Vzz_1e21_V_per_m2": 3.42, "asymmetry": 0.25}, "H1": {"Vzz_1e21_V_per_m2": 2.68, "asymmetry": 0.02, "isotope": "2H", "quadrupole_coupling_size_MHz": 0.185, "highest_NQR_line_MHz": 0.14}, "H2": {"Vzz_1e21_V_per_m2": 2.92, "asymmetry": 0.2, "isotope": "2H", "quadrupole_coupling_size_MHz": 0.202, "highest_NQR_line_MHz": 0.161}, "H3": {"Vzz_1e21_V_per_m2": 1.8, "asymmetry": 0.19, "isotope": "2H", "quadrupole_coupling_size_MHz": 0.124, "highest_NQR_line_MHz": 0.099}, "H4": {"Vzz_1e21_V_per_m2": 2.69, "asymmetry": 0.05, "isotope": "2H", "quadrupole_coupling_size_MHz": 0.186, "highest_NQR_line_MHz": 0.142}, "H5": {"Vzz_1e21_V_per_m2": 2.71, "asymmetry": 0.05, "isotope": "2H", "quadrupole_coupling_size_MHz": 0.187, "highest_NQR_line_MHz": 0.143}, "H6": {"Vzz_1e21_V_per_m2": 2.91, "asymmetry": 0.07, "isotope": "2H", "quadrupole_coupling_size_MHz": 0.201, "highest_NQR_line_MHz": 0.154}, "H7": {"Vzz_1e21_V_per_m2": 3.01, "asymmetry": 0.21, "isotope": "2H", "quadrupole_coupling_size_MHz": 0.208, "highest_NQR_line_MHz": 0.167}, "H8": {"Vzz_1e21_V_per_m2": 2.79, "asymmetry": 0.05, "isotope": "2H", "quadrupole_coupling_size_MHz": 0.193, "highest_NQR_line_MHz": 0.147}, "H9": {"Vzz_1e21_V_per_m2": 2.73, "asymmetry": 0.02, "isotope": "2H", "quadrupole_coupling_size_MHz": 0.188, "highest_NQR_line_MHz": 0.142}, "H10": {"Vzz_1e21_V_per_m2": 2.69, "asymmetry": 0.08, "isotope": "2H", "quadrupole_coupling_size_MHz": 0.186, "highest_NQR_line_MHz": 0.143}, "H11": {"Vzz_1e21_V_per_m2": 2.71, "asymmetry": 0.04, "isotope": "2H", "quadrupole_coupling_size_MHz": 0.187, "highest_NQR_line_MHz": 0.142}, "O1": {"Vzz_1e21_V_per_m2": -14.6, "asymmetry": 0.09, "isotope": "17O", "quadrupole_coupling_size_MHz": 9.04, "highest_NQR_line_MHz": 2.71}, "O2": {"Vzz_1e21_V_per_m2": 12.0, "asymmetry": 0.13, "isotope": "17O", "quadrupole_coupling_size_MHz": 7.45, "highest_NQR_line_MHz": 2.23}, "O3": {"Vzz_1e21_V_per_m2": -14.7, "asymmetry": 0.33, "isotope": "17O", "quadrupole_coupling_size_MHz": 9.12, "highest_NQR_line_MHz": 2.68}, "O4": {"Vzz_1e21_V_per_m2": -14.5, "asymmetry": 0.45, "isotope": "17O", "quadrupole_coupling_size_MHz": 8.99, "highest_NQR_line_MHz": 2.6}, "N1": {"Vzz_1e21_V_per_m2": -8.52, "asymmetry": 0.3, "Vzz_axis": "at 59° to its shortest bond (to C)", "isotope": "14N", "quadrupole_coupling_size_MHz": 4.21, "highest_NQR_line_MHz": 3.48}, "N2": {"Vzz_1e21_V_per_m2": -8.95, "asymmetry": 0.91, "Vzz_axis": "at 88° to the line to its nearest atom, an H", "isotope": "14N", "quadrupole_coupling_size_MHz": 4.42, "highest_NQR_line_MHz": 4.32}, "N3": {"Vzz_1e21_V_per_m2": -9.87, "asymmetry": 0.89, "Vzz_axis": "at 85° to the line to its nearest atom, an H", "isotope": "14N", "quadrupole_coupling_size_MHz": 4.88, "highest_NQR_line_MHz": 4.74}}}, "ground_state": {"method": "r²SCAN+rVV10", "program": "dft", "energy_above_hull_meV_per_atom": 210, "magnetic_order": "none"}, "notes_on_the_results": {"notes": ["By Löwdin's projections, N1's p orbital along the axis of Vzz holds 1.55 electrons, and the two across it 1.17 each on average; N2's p orbital along the axis of Vzz holds 1.59 electrons, and the two across it 1.18 each on average; N3's p orbital along the axis of Vzz holds 1.62 electrons, and the two across it 1.17 each on average. These counts move charge from anions to cations, so they compare only between sites with like neighbours, and to about 0.03 electron. In our tests such counts followed large changes of a gradient, but not always those of about 10%.", "Where the asymmetry is near 1, Vzz's sign and axis say little.", "The remaining notes are on the crystal's structure and ground state.", "Its volume ends 6% smaller than in the measured structure from which it began. The calculation leaves out thermal and zero-point expansion."]}, "run_times": {"this_property": ["r²SCAN+rVV10 single point with electric field gradients (56 atoms, 96 k-points): 22 s on 16 vCPUs (AMD EPYC).", "r²SCAN+rVV10 single point (56 atoms, 96 k-points): 34 s on 16 vCPUs (AMD EPYC).", "Together these used 15 vCPU-minutes."]}}